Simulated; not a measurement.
{"formula": "Sn2SeS3", "space_group": "Cm", "property": "orbital make-up of the electronic states", "method": {"name": "r²SCAN+rVV10, with Löwdin's projections of the states", "program": "our DFT code", "known_error": "In our tests on 61 crystals, our DFT code and VASP agreed within 0.05 eV on a centre and 1 point on a share nine times in ten, but another choice of orbitals often changes a share by 10 to 60% of itself, and typically moves a centre by 0.1 eV, or by 0.3 for an early metal's d and 0.7 for a metal's p."}, "notes": ["Our DFT code projects the states on free atoms' orbitals, made orthogonal by Löwdin's method, and our own script averages over energy, so counts and shares are approximate.", "A shell's centre is the mean energy of the middle 80% of its filled states, over all its element's atoms, and its marks are the means around their 10% and 90% points. Its count includes its share of the bonds, so a formally empty shell has one too.", "Energies are from the valence-band top, and states are counted down to −17 eV. A shell may have gaps between its marks, so its centre is a mean and needn't be a level. Weight in a distant band can pull a mark far out, and the centre too.", "The shares of the highest filled and the lowest empty state are means over any states that are degenerate with them. Those within 0.3 eV can differ, since a flatter band nearby can outweigh that state.", "The rest of the states lies in shells that aren't named, such as most elements' outer s, or in no orbital, as between the atoms.", "These states are calculated without spin–orbit coupling, which would split Se 4p and Sn 5p.", "The remaining notes are on the crystal's structure and ground state.", "The gap in r²SCAN+rVV10 is typically 20 to 30% too narrow, by our tests."], "caution": "The crystal's structure or ground state is in some doubt; see the notes after the results.", "structure": {"cell": {"a": 13.688, "b": 3.704, "c": 6.407, "beta": 117.83}, "sites": [["Sn", "2a", 0, 0, 0], ["Sn", "2a", 0.5004, 0, 0.4974], ["Se", "2a", 0.1332, 0, 0.7982], ["S", "2a", 0.3799, 0, 0.711], ["S", "2a", 0.6196, 0, 0.2848], ["S", "2a", 0.8798, 0, 0.2128]], "relaxed_in": "r²SCAN+rVV10", "starting_structure": "a calculated one from the Open Quantum Materials Database"}, "values": {"filled_shells": {"Sn 5s": {"electrons_per_atom": 1.2, "centre_eV": -7.58, "lower_mark_eV": -13.5, "upper_mark_eV": -5.2}, "Sn 5p": {"electrons_per_atom": 2.0, "centre_eV": null, "lower_mark_eV": null, "upper_mark_eV": -1.8}, "Se 4p": {"electrons_per_atom": 4.4, "centre_eV": -1.79, "lower_mark_eV": -5.2, "upper_mark_eV": -0.3}, "S 3p": {"electrons_per_atom": 4.5, "centre_eV": -2.12, "lower_mark_eV": -5.3, "upper_mark_eV": -0.5}}, "shares_within_0.3_eV_of_the_valence_band_top_percent": {"S 3p": 50, "Se 4p": 46, "Sn 5p": 2, "the rest": 2}, "shares_within_0.3_eV_of_the_conduction_band_bottom_percent": {"S 3p": 38, "Sn 5s": 37, "Se 4p": 15, "Sn 5p": 1, "the rest": 8}, "shares_of_the_highest_filled_state_percent": {"Se 4p": 74, "S 3p": 21, "Sn 5p": 3, "the rest": 2}, "shares_of_the_lowest_empty_state_percent": {"Sn 5s": 38, "S 3p": 36, "Se 4p": 16, "Sn 5p": 1, "the rest": 9}}, "ground_state": {"method": "r²SCAN+rVV10", "program": "our DFT code", "energy_above_hull_meV_per_atom": 7, "magnetic_order": "none"}, "notes_on_the_results": {"notes": ["Part of Sn 5p lies far down, among the s bands, which pull its lower mark down to −12.8 eV, and can pull its centre too, which comes out at −5.56 eV, so neither is given as a value.", "The remaining notes are on the crystal's structure and ground state.", "The crystal's relaxation moved far from the starting structure."]}, "run_times": {"this_property": ["Our DFT code, r²SCAN+rVV10 single point with density of states (6 atoms, 245 k-points, 2,560-point k-mesh for the density of states): 41 s on 16 vCPUs (AMD EPYC)."]}}